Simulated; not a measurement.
{"formula": "BaCa2MgAg4", "space_group": "R-3m", "property": "relaxed structure and formation energy", "method": {"name": "r²SCAN", "program": "dft", "known_error": "On alloys and other crystals with few anions or none in our tests, it missed measured formation enthalpies by 0.05 eV per atom and volumes by 1.5% on average. Its competing phases and elements may have used any of our builds. Put on one zero, their energies agreed within 0.13 meV per atom in nine of ten, but about one magnetic run in fifty ended in another state."}, "notes": ["A learned potential took the relaxation's first steps, and DFT finished it. No distortion of lower symmetry was looked for, except any that an order of spins or orbitals brings, so the crystal may be unstable against one.", "The hull is built from a list of measured and predicted phases of these elements, in the same method. Most of those were relaxed by a learned potential and then loosely by DFT, which in a few left the potential's cell as it was.", "In our tests the cohesive energies of 22 transition metals missed by 0.4 eV per atom on average, and a compound carries its elements' errors in proportion.", "The states at the Fermi level are averaged over about 0.1 eV.", "A label such as Ag1 counts that element's sites, in the structure's order.", "The formation energy is relative to bcc Ba, fcc Ca, hcp Mg and fcc Ag.", "Our list of phases has no other structure of this formula, so none was compared."], "values": {"formation_energy_eV_per_atom": -0.206, "energy_above_hull_meV_per_atom": 79, "cohesive_energy_eV_per_atom": 2.63, "band_gap_eV": 0.0, "states_at_fermi_level_per_eV_per_atom": 0.57, "unenhanced_sommerfeld_coefficient_mJ_per_K2_per_mol_of_atoms": 1.33, "density_g_per_cm3": 5.12, "volume_Å3_per_atom": 27.32, "magnetic_order": "none", "dimensions_of_bonding": 3, "is_polar": false, "nearest_neighbours_Å": {"Mg–Ag": 2.74, "Ca–Ag": 3.03, "Ba–Ag": 3.61}, "neighbours": {"Ba": "8 Ag (6 at 3.61 and 2 at 3.64 Å) and 6 Ca at 4.17 Å", "Ca": "7 Ag (3 at 3.03, 1 at 3.06 and 3 at 3.08 Å), 3 Mg at 3.50 Å and 3 Ba at 4.17 Å", "Mg": "8 Ag (2 at 2.74 and 6 at 3.18 Å, the nearest two 180° apart) and 6 Ca at 3.50 Å", "Ag1": "4 Ca (3 at 3.03 and 1 at 3.06 Å), 3 Mg at 3.18 Å, 3 Ag at 3.34 Å and 1 Ba at 3.64 Å", "Ag2": "1 Mg at 2.74 Å, 3 Ca at 3.08 Å, 3 Ag at 3.34 Å and 3 Ba at 3.61 Å"}, "lowest_mixture_of_other_formulas": [{"formula": "BaAg2", "space_group": "P6/mmm", "share_of_atoms": 0.375, "formation_energy_eV_per_atom": -0.291, "structure_is_from": "the Materials Project"}, {"formula": "CaMgAg", "space_group": "Pnma", "share_of_atoms": 0.375, "formation_energy_eV_per_atom": -0.267, "structure_is_from": "OQMD"}, {"formula": "CaAg", "space_group": "Cmcm", "share_of_atoms": 0.25, "formation_energy_eV_per_atom": -0.306, "structure_is_from": "the Materials Project"}], "energy_above_that_mixture_meV_per_atom": 79}, "structure": {"cell": {"a": 5.115, "c": 28.934}, "sites": [["Ba", "3a", 0, 0, 0], ["Ca", "6c", 0, 0, 0.2315], ["Mg", "3b", 0, 0, 0.5], ["Ag", "6c", 0, 0, 0.1257], ["Ag", "6c", 0, 0, 0.4052]], "relaxed_in": "r²SCAN", "before_relaxation": {"source": "a calculated one from the Alexandria database", "space_group": "R-3m", "cell": {"a": 5.14, "c": 28.895}, "sites": [["Ba", "3a", 0, 0, 0], ["Ca", "6c", 0, 0, 0.2345], ["Mg", "3b", 0, 0, 0.5], ["Ag", "6c", 0, 0, 0.1279], ["Ag", "6c", 0, 0, 0.4025]]}}, "notes_on_the_results": {"notes": ["The BaAg₂ in the mixture lies 7 meV per atom below a measured form, which is in space group Imma (COD 2009180).", "No lower state came from starting with parallel spins."]}, "run_times": {"relaxation_and_ground_state": ["The learned potential PET-MAD, first guess at the structure, which DFT may not use (8 atoms): 11 s on 4 vCPUs (Intel Xeon).", "r²SCAN single point, 5 runs (8 atoms): from 6 s (49 k-points, spin-polarised) to 12 s (196 k-points, spin-polarised, light settings) on 4 vCPUs (AMD EPYC), summing to 50 s.", "r²SCAN relaxation (8 atoms, 242 k-points, 5 steps): 11 s on 16 vCPUs (AMD EPYC).", "r²SCAN single point with band energies (8 atoms, 256 k-points, bands at 150 k-points): 11 s on 16 vCPUs (AMD EPYC).", "Together these used 9.9 vCPU-minutes."]}}